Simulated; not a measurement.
{"formula": "Ba3TlBr", "space_group": "P2_1/m", "property": "Bader charges", "method": {"name": "r²SCAN+rVV10, with Bader's analysis of the density", "program": "our DFT code", "known_error": "In our tests on over 100 crystals, our DFT code's and VASP's mean charges of an element differed by 0.01 e in the median, and by about 0.3 e at most, in perchlorates, where our DFT code's match a calculation with all the electrons."}, "notes": ["Sites are numbered by element in the order of the structure's list, and are given only where an element's atoms differ by 0.05 e or more.", "A Bader charge is not an oxidation state: in a salt it's usually smaller, and in an alloy it also counts how the atoms share the space.", "Our own script averages the atoms' charges, and gives any maximum of the density on a bond between two like atoms of a non-metal or metalloid to those atoms.", "Electrons between the atoms, as in an electride, count as an atom's unless the density has a maximum there.", "The values leave out spin–orbit coupling.", "The remaining notes are on the crystal's structure and ground state.", "r²SCAN+rVV10 can give a metal moments that are too large, or that the real one lacks, and can choose the wrong order."], "values": {"mean_charges_e": {"Ba": 0.99, "Tl": -2.06, "Br": -0.91}, "charges_of_unlike_sites_e": {"Ba1": 1.15, "Ba2": 0.85, "Ba3": 0.97}, "mean_basin_volumes_Å3": {"Ba": 38.0, "Tl": 64.2, "Br": 39.3}}, "structure": {"cell": {"a": 9.679, "b": 4.781, "c": 9.733, "beta": 105.17}, "sites": [["Ba", "2e", 0.0633, 0.25, 0.2608], ["Ba", "2e", 0.3189, 0.25, 0.9771], ["Ba", "2e", 0.6129, 0.25, 0.3821], ["Tl", "2e", 0.6689, 0.25, 0.7596], ["Br", "2e", 0.1364, 0.25, 0.6255]], "relaxed_in": "r²SCAN+rVV10", "starting_structure": "a calculated one from the Alexandria database"}, "ground_state": {"method": "r²SCAN+rVV10", "program": "our DFT code", "energy_above_hull_meV_per_atom": 12, "magnetic_order": "ferrimagnetic", "kind_of_order_is_decided_in_this_method": false}, "run_times": {"this_property": ["Our DFT code, r²SCAN+rVV10 single point with Bader charges (10 atoms, 210 k-points, spin-polarised): 1.7 min on 16 vCPUs (Intel Xeon)."]}}